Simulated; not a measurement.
{"formula": "CsTmS2", "space_group": "R-3m", "property": "point defect", "of": {"defect": "S vacancy"}, "method": {"name": "r²SCAN+rVV10 supercell at one k-point, searched from several starting structures in PBEsol, corrected for its size, and set against HSE06's band edges", "program": "VASP 6.6.1, with our DFT code for the band edges and the permittivity, and pydefect 0.10.1 for the correction", "known_error": "Seven anion vacancies' levels were 0.6 eV from measured ones on average; formation energies were 0.5 eV off for Schottky and Frenkel pairs, nearly all in halides, and a like calculation of neutral oxygen vacancies was 0.8 eV off."}, "notes": ["Charges from +2 to 0 were calculated, in a supercell of 48 atoms whose images lie 11.5 Å apart. There, at one mean-value k-point, away from Γ, VASP relaxed six defect structures with PBEsol, and then, with r²SCAN+rVV10, the best at each charge that the defect held. A relaxation stops, often at its first step in the second functional, once it is predicted to gain under 4 meV more in the first or 8 meV in the second, and that gain is counted. One that runs out of steps may have up to 50 meV left. The size correction (after Kumagai and Oba) uses a static permittivity of 8.8 to 12.7 by axis.", "The remaining notes are on the crystal's structure and ground state.", "Tm is calculated as trivalent, with its 4f electrons held in the core, so their moment and levels are left out. Its PAW file is pslibrary's, regenerated with an added f projector that was set by agreement with VASP.", "Tm's empty 4f level may really lie below the conduction band, and narrow the gap.", "The gap in r²SCAN+rVV10 is usually too narrow, unless a real 4f level lies inside it."], "caution": "Some of these results are doubtful; see the notes after them.", "structure": {"cell": {"a": 3.995, "c": 23.999}, "sites": [["Cs", "3a", 0, 0, 0], ["Tm", "3b", 0, 0, 0.5], ["S", "6c", 0, 0, 0.2269]], "relaxed_in": "r²SCAN+rVV10", "starting_structure": "a calculated one from the Materials Project"}, "values": {"host_band_gap_eV": 3.0, "stable_charges": [2, 1, 0], "further_charges_may_be_stable": true, "transition_levels": [{"charges": "+2/+1", "above_valence_band_eV": 1.86, "below_conduction_band_eV": 1.14}, {"charges": "+1/0", "above_valence_band_eV": 2.88, "below_conduction_band_eV": 0.13}], "formation_energy_with_fermi_level_at_valence_band_top_eV": {"+2": -3.44, "+1": -1.58, "0": 1.3}, "formation_energy_with_fermi_level_in_mid_gap_eV": -0.44, "growth_for_these_energies": {"favours_the_defect": "most", "chemical_potentials_from_elements_at_0_K_eV": {"S": -4.17}, "in_equilibrium_with": ["elemental Cs", "solid TmS from the Materials Project"]}, "opposite_growth": {"chemical_potentials_from_elements_at_0_K_eV": {"S": -0.11}, "in_equilibrium_with": ["solid CsTm₃S₅ (structure by analogy)", "solid Cs₂S₅ from the Materials Project"], "adds_to_formation_energy_eV": 4.06}, "unpaired_electrons": {"+2": 0, "+1": 1, "0": 0}, "capture_of_a_carrier": {"charge_before": 1, "captures": "hole", "zero_phonon_line_eV": 1.86, "relaxation_energy_eV": 0.7, "mean_phonon_energy_meV": 21, "huang_rhys_factor": 34.0, "classical_barrier_to_nonradiative_capture_eV": 0.48, "emission_peak_if_radiative_eV": 1.16, "emission_width_at_300_K_eV": 0.46}}, "ground_state": {"method": "r²SCAN+rVV10", "program": "our DFT code", "energy_above_hull_meV_per_atom": 0, "magnetic_order_without_4f_moments": "none"}, "notes_on_the_results": {"notes": ["Aligned by the mean electrostatic potential, HSE06's valence-band top lies 0.37 eV below r²SCAN+rVV10's, and its conduction-band bottom 0.23 eV above r²SCAN+rVV10's, whose gap is 2.40 eV with the supercell's settings. The 4f electrons of Tm are held in the core, so any band edge, level or trapping that they would bring is left out. Unless it is said below, a deep level stays put while those edges move, so its depth changes by that edge's shift.", "At a charge of +2, its 3 nearest Tm (at first 2.72 Å away) move about 0.3 Å outwards. At a charge of +1, with one unpaired electron and 72% of the atoms' spin on three Tm, its 3 nearest Tm (at first 2.72 Å away) move about 0.1 Å outwards. At a charge of 0, its 3 nearest Tm (at first 2.72 Å away) move by under 0.05 Å on average.", "At a charge of +1 the defect can capture a hole from the valence-band top, which frees 1.86 eV. The atoms then move, by 4.6 amu^½ Å in mass-weighted distance, and give 0.70 eV to phonons, so the emission peaks at 1.16 eV. Of that relaxation, 0.21 eV is the correction for the cell's size, mostly for the ions' polarisation beyond it. The motion and its forces are only those within the cell. By the forces that set off that motion, the phonons' mean energy is 21 meV, and so the Huang–Rhys factor is 34. That makes the band 0.28 eV wide at half its height in the cold, and 0.46 eV at 300 K. The two states' parabolas cross 0.48 eV up, which is the classical barrier to capture without light. Any error in HSE06's gap passes into these energies. Stiff modes rule the phonons' mean energy, so the Huang–Rhys factor is a lower bound. In our tests in GaN, this method's emission peaks were 0.15 to 0.9 eV too low.", "No run was made at a negative charge, since the search stops where PBEsol shows no level of the defect's own for more electrons, so such a state isn't ruled out.", "With the Fermi level less than 1.72 eV above the valence-band top its energy is below zero, so it would form until it had pushed the Fermi level back.", "HSE06 often makes so wide a gap too narrow, by a few tenths of an eV or, in the widest, by over 2 eV, so levels may lie further from one edge or both than is given, and one just inside the true gap may be missed. The edges' error also passes into the formation energies of charged states, and of those with a shallow or localised carrier.", "Another form of this crystal is 2 meV per atom lower, so this one may be unstable to a distortion that this supercell can't hold."]}, "run_times": {"this_property": ["Our DFT code, r²SCAN single point, 2 runs (4 atoms): 5 s (100 k-points) and 6 s (392 k-points) on 4 vCPUs (AMD EPYC).", "Our DFT code, r²SCAN single point with band energies, 3 runs (4 atoms): from 6 s (100 k-points, bands at 13 k-points) to 7 s (100 k-points, bands at 60 k-points) on 4 vCPUs (AMD EPYC), summing to 19 s.", "Our DFT code, HSE06 single point with band energies (4 atoms, 100 k-points, bands at 1 k-point): 16 s on 16 vCPUs (AMD EPYC).", "Our DFT code, r²SCAN DFPT Γ-point phonons, permittivity and Born charges with their ground state (4 atoms, 100 k-points, 240-point k-mesh for the field's response in a reduced basis, 1,600-point k-mesh for the sum of the electric susceptibility): 3.3 min on 4 vCPUs (AMD EPYC).", "pydefect, finite-size charge corrections, 8 runs: 2 to 4 s each on 4 vCPUs, summing to 21 s.", "Its runs, timed or not, include those on the perfect crystal, and any on an element, but not those behind its hull of competing phases."]}}